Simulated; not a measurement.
{"formula": "Lu2Te4O11", "space_group": "C2/c", "property": "effective masses", "method": {"name": "r²SCAN without spin–orbit coupling or phonons, as the bare bands' conductivity masses, averaged over each edge's carriers at 300 K", "program": "The DFT code and BoltzTraP2 26.3.1", "known_error": "In our tests against HSE06 with spin–orbit coupling, r²SCAN's mean masses were 8% off for the electrons of 12 semiconductors and 13% off for the holes of nine, which were mostly too light."}, "notes": ["A carrier's mass is the harmonic mean over directions.", "The distance to the next band is the least at one k-point, among the states within 0.1 eV of the edge.", "Spin–orbit coupling on its heavy atoms can change the masses markedly.", "r²SCAN puts lutetium's filled 4f level too high, so it may form the valence top here or mix into it, where a real crystal's doesn't.", "Coordinates of k are in the reciprocal axes of the conventional cell.", "The remaining notes are on the crystal's structure and ground state.", "The gap in r²SCAN is typically 20 to 30% too narrow, by our tests."], "caution": "Some of these results are doubtful; see the notes after them.", "values": {"electron_mass_mₑ": 2.4, "electron_masses_by_direction_mₑ": {"along b": 2.0, "at 2° from c": 2.1, "at 2° from the normal to the bc plane": 3.8}, "electron_density_of_states_mass_mₑ": 6.0, "effective_density_of_conduction_states_at_300_K_per_cm3": 3.7e+20, "conduction_bottom_at": "near k = (1, 0.4, 0)", "distance_to_the_next_conduction_band_eV": 0.0, "hole_mass_mₑ": 2.6, "hole_masses_by_direction_mₑ": {"at 3° from c": 1.2, "across that direction": 6.4}, "hole_density_of_states_mass_mₑ": 3.0, "effective_density_of_valence_states_at_300_K_per_cm3": 1.3e+20, "valence_top_at": "Γ", "distance_to_the_next_valence_band_eV": 0.12}, "structure": {"cell": {"a": 12.286, "b": 5.072, "c": 16.015, "beta": 105.7}, "sites": [["Lu", "8f", 0.119, 0.2495, 0.0362], ["Te", "8f", 0.1219, 0.219, 0.6974], ["Te", "8f", 0.1275, 0.219, 0.375], ["O", "4e", 0, 0.6515, 0.25], ["O", "8f", 0.0237, 0.0765, 0.5938], ["O", "8f", 0.0698, 0.3953, 0.4563], ["O", "8f", 0.1467, 0.4417, 0.1653], ["O", "8f", 0.2077, 0.0478, 0.9477], ["O", "8f", 0.2462, 0.0619, 0.6256]], "relaxed_in": "r²SCAN", "starting_structure": "a measured one from the Crystallography Open Database"}, "ground_state": {"method": "r²SCAN", "program": "dft", "energy_above_hull_meV_per_atom": 0, "magnetic_order": "none"}, "notes_on_the_results": {"notes": ["HSE06 puts the conduction bottom at zone-boundary point k = (0.5, 0.5, 0), so the electrons' masses may differ from these."]}, "run_times": {"this_property": ["r²SCAN single point with band energies, 6 runs (34 atoms, 25 k-points): from 26 s (bands at 39 k-points) to 1.7 min (bands at 320 k-points) on 16 vCPUs (AMD EPYC), summing to 6.7 min.", "r²SCAN single point with band energies (34 atoms, 25 k-points, bands at 1 k-point): 15 s on 4 vCPUs (AMD EPYC).", "BoltzTraP2, band interpolation and Boltzmann transport (34 atoms, 8 bands, 630 irreducible k-points): 19 s on 4 vCPUs (AMD EPYC).", "Together these used 1.8 vCPU-hours."]}}